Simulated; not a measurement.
{"formula": "Ag2Zn8Al", "space_group": "C2/m", "property": "plasma frequency and Fermi velocity", "method": {"name": "r²SCAN", "program": "The DFT code and BoltzTraP2 26.3.1", "known_error": "In our tests on 28 metals, its plasma frequencies missed the measured ones by 13% in the median and were mostly too high, most of all in the magnets Fe and FeSn, at 1.7 and 2.6 times the measured."}, "notes": ["The sums over the Fermi surface are at 300 K, without spin–orbit coupling. The plasma frequency is Drude's, unscreened. All electrons are taken to have one mean free path λ, which isn't calculated. Correlations that make electrons heavier are left out."], "caution": "Some of these results are doubtful; see the notes after them.", "values": {"plasma_frequency_eV": 7.79, "rms_fermi_velocity_1e5_m_per_s": 11.0, "resistivity_times_mean_free_path_1e-16_ohm_m2": 9.61, "lowest_plasma_frequency_eV": 6.47, "highest_plasma_frequency_eV": 8.56, "resistivity_times_mean_free_path_along_best_axis_1e-16_ohm_m2": 8.26, "resistivity_times_mean_free_path_along_worst_axis_1e-16_ohm_m2": 13.2}, "structure": {"cell": {"a": 13.944, "b": 3.875, "c": 6.256, "beta": 103.95}, "sites": [["Ag", "4i", 0.2756, 0, 0.3549], ["Zn", "4i", 0.0881, 0, 0.451], ["Zn", "4i", 0.178, 0, 0.9086], ["Zn", "4i", 0.3639, 0, 0.8241], ["Zn", "4i", 0.4599, 0, 0.2736], ["Al", "2a", 0, 0, 0]], "relaxed_in": "r²SCAN", "starting_structure": "a calculated one from the Alexandria database"}, "ground_state": {"method": "r²SCAN", "program": "dft", "energy_above_hull_meV_per_atom": 48, "magnetic_order": "none"}, "notes_on_the_results": {"notes": ["The plasma frequency is 8.56 eV along b, 8.20 at 9° from the normal to the ab plane and 6.47 at 9° from a, with a root mean square of 7.79. On their own k-mesh, these sums have 0.28 states per eV and atom at the Fermi level.", "The resistivity times λ is 8.26 × 10⁻¹⁶ Ω m² along b, 8.68 at 8° from the normal to the ab plane and 13.2 at 8° from a, with a harmonic mean of 9.61.", "A check of the slopes at some points suggests that the interpolation makes the plasma frequency about 4% too low."]}, "run_times": {"this_property": ["r²SCAN single point with band energies, 17 runs (11 atoms, 315 k-points): from 12 s (bands at 128 k-points) to 33 s (bands at 1,097 k-points) on 16 vCPUs (AMD EPYC), summing to 6.5 min.", "BoltzTraP2, band interpolation and Boltzmann transport, 4 runs (11 atoms): from 10 s (7 bands, 128 irreducible k-points) to 46 s (8 bands, 2,740 irreducible k-points) on 4 vCPUs (AMD EPYC), summing to 78 s.", "BoltzTraP2, band interpolation and Boltzmann transport (11 atoms, 8 bands, 7,676 irreducible k-points): 2.8 min on 32 vCPUs (AMD EPYC).", "Together these used 3.3 vCPU-hours."]}}